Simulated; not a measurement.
{"formula": "Ba8HfTi7O24", "space_group": "I4mm", "property": "thermal expansion", "method": {"name": "harmonic phonons by finite displacements in r²SCAN", "program": "Our DFT code for the forces and phonopy 4.13 for the interpolation, with our own scripts for the force constants and sums", "known_error": "In our tests of r²SCAN, 11 of 136 crystals with a measured structure had an imaginary mode, and in 7 crystals whose lowest mode was at 20i to 73i cm⁻¹, VASP's lay within 9 cm⁻¹ of it."}, "notes": ["The values leave out spin–orbit coupling.", "The remaining notes are on the crystal's structure and ground state.", "The gap in r²SCAN is typically 20 to 30% too narrow, by our tests."], "values": {"mean_linear_expansion_at_300_K_1e-6_per_K": null}, "structure": {"cell": {"a": 8.004, "c": 16.408}, "sites": [["Ba", "8c", 0.2456, 0.2456, 0], ["Ba", "8c", 0.2483, 0.2483, 0.2525], ["Hf", "2a", 0, 0, 0.6262], ["Ti", "2a", 0, 0, 0.1311], ["Ti", "2a", 0, 0, 0.3797], ["Ti", "2a", 0, 0, 0.877], ["Ti", "4b", 0, 0.5, 0.1319], ["Ti", "4b", 0, 0.5, 0.3809], ["O", "2a", 0, 0, 0.2435], ["O", "2a", 0, 0, 0.4927], ["O", "2a", 0, 0, 0.7496], ["O", "2a", 0, 0, 0.9913], ["O", "4b", 0, 0.5, 0.2432], ["O", "4b", 0, 0.5, 0.4914], ["O", "8d", 0.2488, 0, 0.3715], ["O", "8d", 0.2488, 0, 0.1221], ["O", "8d", 0.2513, 0, 0.8718], ["O", "8d", 0.2582, 0, 0.6202]], "relaxed_in": "r²SCAN", "starting_structure": "an ordered model of a disordered alloy, made by putting other elements into a structure from the Materials Project or the Crystallography Open Database and relaxing it with the learned potential PET-OMat"}, "ground_state": {"method": "r²SCAN", "program": "our DFT code", "energy_above_hull_meV_per_atom": 6, "magnetic_order": "none"}, "notes_on_the_results": {"notes": ["No expansion was calculated, since the quasi-harmonic approximation needs every phonon to be real.", "There are imaginary modes at 3 of the 4 wavevectors that were calculated. The lowest calculated mode is 179i cm⁻¹ at Γ. It has 52% of its kinetic energy on Ti and 48% on O, and moves the atoms mostly perpendicular to c. So the crystal would distort at 0 K, unless zero-point motion prevents it. Heat can make such a structure stable, which harmonic phonons can't show."]}, "run_times": {"this_property": ["Our DFT code, r²SCAN single point, 181 runs: from 21 s (40 atoms, 4×4×4 k-mesh) to 6.7 min (80 atoms, 32 k-points) on 16 vCPUs, summing to 4.4 h.", "Our DFT code, r²SCAN DFPT permittivity and Born charges with their ground state (40 atoms, 32 k-points, further k-points of its own for the field's response): 43 s on 16 vCPUs (AMD EPYC).", "phonopy, phonon spectrum and thermal properties from given force constants (40 atoms): 14 s on 4 vCPUs (AMD EPYC).", "phonopy, phonon density of states from given force constants (40 atoms): 9 s on 4 vCPUs (Intel Xeon).", "Together these used 71 vCPU-hours."]}}